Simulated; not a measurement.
{"property": "how strain changes a hop's barrier", "host": "fluorite-type CaF2", "formula": "CaF2", "defect": "an interstitial Ge", "symbol": "Ge_i", "method": "Plane-wave PAW DFT, in a supercell of 120 sites with one k-point away from Γ, Gaussian smearing of 0.01 eV and no symmetry, at 0 K and without vibrations, dispersion or spin–orbit coupling. The starts are the lowest form and the highest saddle of the lowest path for long-range travel that a search with elastic bands had found in r²SCAN, without strain and with an older build. r²SCAN relaxed the atoms to 0.005 eV/Å without strain, and to 0.01 at each strain of the series. The saddle, to twice those forces, came from a minimum-mode search that tested its curvature and order once but not its ends, and was mostly followed by relaxations across that mode and our own Newton steps along it. HSE06 and PBEsol each moved the atoms again, without strain. Each method has its own lattice and elastic constants, and its cutoff's middle is 570 eV in r²SCAN, 510 eV in HSE06 and 510 eV in PBEsol. Each relaxed cell was searched for lower electronic states. A strained one starts from the unstrained structure and magnetic order, so another form may come lower under strain. Dipoles come from the stress less the perfect supercell's, averaged over the defect's own symmetry.", "known_error": "This kind missed its check against measurements. The main methods missed five measured migration volumes, all small, by 93% of their mean size on average. Only one was in a host with a gap, germanium, where r²SCAN has the right sign but over twice the size. No saddle's anisotropy was checked. A migration volume can depend on the supercell's size, mostly in oxides and Ge. In r²SCAN a larger supercell changed 13 of 77 migration volumes by over 10% and 0.5 Å³, with a median of 19% among those. Ten of them were among the 32 in oxides, and two among the five in Ge.", "definitions": "Strain and stress are positive in tension. The conventional cell's a lies along x and its b in the plane of x and y, and tensors are listed as xx, yy, zz, yz, xz and xy. The elastic dipole is minus the formation energy's slope in the strain, with the atoms' chemical potentials fixed. The relaxation volume is that energy's slope in the pressure, where 1 Å³ is 6.24 meV/GPa. It's the crystal's change of volume at a fixed number of sites. An atom's listed neighbours are only its nearest, and may leave out bonds that are over about a tenth longer. The barrier is the saddle's energy over the lowest form's, which needn't lie beside it, and leaves out the defect's formation. The migration dipole is the saddle's less the mean over the lowest form's orientations, and a positive migration volume means that pressure raises the barrier. Under biaxial strain the crystal is a film on the named plane with a free face, and under uniaxial stress a bar along the named direction with free sides, both by linear elasticity. Slopes are for the printed orientation under each equivalent plane or direction. The series takes at each sign the one that lowers the energy most, as if the defect could turn, and does so for the form and the saddle separately, so it gives the easiest copy of this hop, which needn't be enough for long-range travel. The barrier's slopes hold only while a strain splits the lowest form's orientations by less than kT.", "notes": ["This charge needn't be the stable one at a given Fermi level."], "host_crystal": {"space_group": "Fm-3m", "a_b_c_Å": {"r²SCAN": [5.438, 5.438, 5.438], "HSE06": [5.468, 5.468, 5.468], "PBEsol": [5.42, 5.42, 5.42]}, "volume_per_atom_Å3": {"r²SCAN": 13.4, "HSE06": 13.62, "PBEsol": 13.27}, "bulk_modulus_GPa": {"r²SCAN": 89, "HSE06": 83, "PBEsol": 86}, "elastic_constants_in_r²SCAN_GPa": {"C11": 172, "C12": 48, "C44": 35}, "band_gap_eV": {"r²SCAN": 8.03, "HSE06": 9.34, "PBEsol": 7.24}, "gap_under_pressure_meV_per_GPa": {"r²SCAN": 67.1, "HSE06": 76.0, "PBEsol": 67.5}}, "lowest_form": {"charge": 0, "net_spin_μB": 0, "structure_in_r²SCAN": {"point_group_within_0.1_Å": "4mm", "in_words": "One Ge lies between the sites, with 4 F at 2.21 to 2.22 Å, 1 Ca at 2.72 Å and 4 Ca at 3.05 to 3.06 Å. One Ca lies between the sites, with 4 F at 2.15 Å and 1 Ge at 2.72 Å. A site of Ca, which in the perfect crystal has 8 neighbours at a mean 2.35 Å, is empty, with 8 F at 2.61 to 2.68 Å from its middle. The host's other largest moves are F by 0.33 Å, F by 0.32 Å, F by 0.32 Å and F by 0.32 Å.", "nearest_atoms_Å": ["Ca 0.00 0.00 -1.30", "Ge 0.00 0.00 1.41", "F -1.50 -1.50 -1.63", "F -1.50 1.50 -1.63", "F 1.50 1.50 -1.64", "F 1.51 -1.50 -1.64", "F 1.56 1.56 1.39", "F -1.57 1.57 1.39", "F -1.57 -1.56 1.39", "F 1.56 -1.56 1.39", "Ca -2.77 -0.01 2.70", "Ca 0.00 -2.76 2.70", "Ca 2.77 0.00 2.70", "Ca 0.00 2.77 2.70"]}, "Bader_charges_and_volumes_in_r²SCAN": "Ge +0.24 e and 21.5 Å³; Ca +1.49 e and 12.5 Å³; the perfect host's Ca +1.69 e and 11.3 Å³; the perfect host's F -0.85 e and 14.4 Å³", "elastic_dipole_eV": {"r²SCAN": [19.3, 19.3, 19.1, 0.0, 0.0, 0.0], "HSE06": [18.5, 18.5, 19.1, 0.0, 0.0, 0.0], "PBEsol": [18.3, 18.3, 18.7, 0.0, 0.0, 0.0]}, "relaxation_volume_Å3": {"r²SCAN": 34.4, "HSE06": 35.9, "PBEsol": 34.1}}, "saddle": {"charge": 0, "net_spin_μB": 0, "structure_in_r²SCAN": {"point_group_within_0.1_Å": "1", "in_words": "One Ge has 2 F at 1.94 to 2.00 Å, 1 Ca at 2.59 Å and 1 Ca at 2.75 Å, and lies 1.04 Å from a site of F, which in the perfect crystal has 4 neighbours at a mean 2.35 Å. One F lies between the sites, with 1 Ge at 1.94 Å and 1 Ca at 2.47 Å. One Ca lies between the sites, with 4 F at 2.13 to 2.25 Å and 1 Ge at 2.59 Å. A site of Ca, which in the perfect crystal has 8 neighbours at a mean 2.35 Å, is empty, with 1 Ge at 1.57 Å, 6 F at 2.32 to 2.70 Å and 1 F at 2.87 Å from its middle. The host's other largest moves are F by 0.51 Å, Ca by 0.37 Å, F by 0.36 Å and F by 0.32 Å.", "nearest_atoms_Å": ["Ca 0.25 -1.09 1.11", "F -0.10 0.06 -1.77", "Ge -0.29 1.11 -0.15", "F 1.57 1.58 -0.69", "F 1.76 -1.74 2.48", "F -1.35 -1.64 2.43", "F 1.65 -1.58 -0.50", "F -1.30 -1.65 -0.42", "F 1.53 1.17 2.19", "Ca -2.55 -0.12 -2.02", "F -1.42 1.40 2.31", "Ca 0.14 2.91 -2.18"]}, "Bader_charges_and_volumes_in_r²SCAN": "Ge +0.21 e and 22.9 Å³; F -0.80 e and 11.2 Å³; Ca +1.51 e and 12.3 Å³", "elastic_dipole_eV": {"r²SCAN": [14.1, 22.1, 19.5, -5.4, 1.4, -0.6], "HSE06": [13.6, 22.8, 19.7, -5.7, 1.6, -1.1], "PBEsol": [13.3, 20.9, 18.6, -5.5, 1.5, -0.9]}, "relaxation_volume_Å3": {"r²SCAN": 33.2, "HSE06": 35.9, "PBEsol": 32.6}}, "hop": {"largest_moves_between_its_ends": "F by (1.7, -1.6, -1.1) Å, Ca by (0.1, 1.1, 1.8) Å and Ge by (-0.5, -1.1, -0.9) Å", "barrier_eV": {"r²SCAN": 0.88, "HSE06": 0.92, "PBEsol": 0.97}, "migration_dipole_eV": {"r²SCAN": [-5.2, 2.8, 0.2, -5.4, 1.4, -0.6], "HSE06": [-5.1, 4.1, 1.0, -5.7, 1.6, -1.1], "PBEsol": [-5.1, 2.5, 0.2, -5.5, 1.5, -0.9]}, "migration_volume_Å3": {"r²SCAN": -1.3, "HSE06": 0.0, "PBEsol": -1.5}, "slopes_of_the_barrier": {"meV_per_%_of_biaxial_strain": {"(0 0 1)": {"r²SCAN": 25, "HSE06": 16, "PBEsol": 27}, "(0 1 0)": {"r²SCAN": 65, "HSE06": 63, "PBEsol": 64}, "(1 0 0)": {"r²SCAN": -60, "HSE06": -78, "PBEsol": -56}}, "meV_per_%_of_strain_under_uniaxial_stress": {"[1 1 0]": {"r²SCAN": 16, "HSE06": 20, "PBEsol": 19}, "[1 -1 0]": {"r²SCAN": -3, "HSE06": -12, "PBEsol": -6}, "[1 0 -1]": {"r²SCAN": 38, "HSE06": 40, "PBEsol": 38}, "[0 1 1]": {"r²SCAN": 64, "HSE06": 64, "PBEsol": 68}, "[1 0 1]": {"r²SCAN": -4, "HSE06": -7, "PBEsol": -5}, "[0 1 -1]": {"r²SCAN": -96, "HSE06": -104, "PBEsol": -96}}}, "classical_rates_with_an_assumed_prefactor_of_1e13_per_s": {"at_400_°C": {"log10_of_hops_per_s": {"r²SCAN": 6.4, "HSE06": 6.1, "PBEsol": 5.7}, "factor_at_1_GPa_of_pressure": {"r²SCAN": 1.1, "HSE06": 1.0, "PBEsol": 1.2}, "range_of_the_methods_in_decades": 0.7}}}, "agreement_of_the_methods": "Each of the defect's volumes and slopes has 3 methods. Of the 11 that aren't close to zero, they agree on every sign, and their range is a median 9% of the largest size.", "series_in_r²SCAN": {"hydrostatic_pressure": {"volume_change_%": [-1.5, 0.0, 1.5], "pressure_GPa": [1.39, 0.0, -1.29], "lowest_form": {"change_in_formation_energy_meV": [293, 0, -284], "mean_distance_from_Ge_to_its_4_nearest_F_Å": [2.201, 2.212, 2.223]}, "saddle": {"change_in_formation_energy_meV": [280, 0, -276], "mean_distance_from_Ge_to_its_2_nearest_F_Å": [1.968, 1.97, 1.972]}, "barrier_eV": [0.867, 0.88, 0.887]}, "biaxial_strain_on_(0 0 1)_unless_another_is_named": {"strain_%": [-2.0, -1.0, 0.0, 1.0, 2.0], "stress_GPa": [-4.1, -1.99, 0.0, 1.87, 3.64], "volume_change_per_unit_strain": 1.44, "lowest_form": {"plane": ["(0 1 0)", "(0 1 0)", null, "(0 0 1)", "(0 0 1)"], "change_in_formation_energy_meV": [542, 274, 0, -274, -540], "mean_distance_from_Ge_to_its_4_nearest_F_Å": [2.198, 2.205, 2.212, 2.229, 2.245]}, "saddle": {"plane": ["(0 1 0)", "(0 1 0)", null, "(1 0 0)", "(1 0 0)"], "change_in_formation_energy_meV": [397, 206, 0, -343, -700], "mean_distance_from_Ge_to_its_2_nearest_F_Å": [1.979, 1.971, 1.97, 1.971, 1.974]}, "barrier_eV": [0.735, 0.812, 0.88, 0.81, 0.721]}, "uniaxial_stress_along_[1 1 0]_unless_another_is_named": {"strain_%": [-1.0, 0.0, 1.0], "stress_GPa": [-1.04, 0.0, 1.02], "volume_change_per_unit_strain": 0.38, "lowest_form": {"direction": ["[1 0 -1]", null, "[1 1 0]"], "change_in_formation_energy_meV": [75, 0, -73], "mean_distance_from_Ge_to_its_4_nearest_F_Å": [2.21, 2.212, 2.216]}, "saddle": {"direction": ["[0 1 1]", null, "[0 1 -1]"], "change_in_formation_energy_meV": [11, 0, -165], "mean_distance_from_Ge_to_its_2_nearest_F_Å": [1.971, 1.97, 1.971]}, "barrier_eV": [0.816, 0.88, 0.788]}}, "run_times": ["r²SCAN relaxation and search for lower states of the perfect supercell, in the DFT code (120 atoms): 142 s on 8 vCPUs (AMD EPYC).", "r²SCAN relaxation and search for lower states, in the DFT code (121 atoms): 253 s on 8 vCPUs (AMD EPYC 9755).", "r²SCAN relaxations and searches for lower states under strain of the perfect supercell, in the DFT code, 8 runs (120 atoms): 169 to 493 s each on 8 vCPUs (AMD EPYC, Intel Xeon).", "r²SCAN relaxations and searches for lower states under strain, in the DFT code (121 atoms): 1,368 s on 8 vCPUs (AMD EPYC 9755).", "r²SCAN saddle search and search for lower states, in the DFT code (121 atoms): 783 s on 8 vCPUs (AMD EPYC 9755).", "r²SCAN saddle searches and searches for lower states under strain, in the DFT code (121 atoms): 2,788 s on 8 vCPUs (AMD EPYC 9755).", "HSE06 relaxation and search for lower states of the perfect supercell, in the DFT code (120 atoms): 22 s on one H200.", "HSE06 relaxation and search for lower states, in the DFT code (121 atoms): 24 s on one H100.", "HSE06 saddle search and search for lower states, in the DFT code (121 atoms): 34 s on one H100.", "PBEsol relaxation and search for lower states of the perfect supercell, in the DFT code (120 atoms): 75 s on 8 vCPUs (AMD EPYC).", "PBEsol relaxation and search for lower states, in the DFT code (121 atoms): 115 s on 8 vCPUs (AMD EPYC 9755).", "PBEsol saddle search and search for lower states, in the DFT code (121 atoms): 229 s on 8 vCPUs (AMD EPYC 9755)."]}